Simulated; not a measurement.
{"fragment": "MoO2Br2", "formula": "MoO2Br2", "covered_by": "N(CH3)2*, 5 in the cell, or 3.7 a nm²", "face": "Mo₃Si(110)", "about": "Part of a network of reactions for the thermal atomic layer deposition of Mo3Si on itself. The slab was cut from the crystal at rev-vdW-DF2's lattice (a = 4.891 Å), and is 6.7 Å thick, with its lowest 44% of atoms held and Si outermost. In rev-vdW-DF2 it had the lowest surface energy of 15 endings of 5 low-index faces that aren't polar, each in its smallest cell, at chemical potentials midway between those of the film's equilibria with its two neighbouring solids. In rev-vdW-DF2's tests of this slab with Cl, CO and an adatom, a finer k-mesh than the energies' moved an energy of adsorption by up to 0.008 eV (0.5%), a wider cell (where the site was the same) by 0.005 eV (0.3%), and more held layers by 0.05 eV (3.1%), where the percentages are of those energies' mean size.", "method": "Plane-wave PAW DFT in our DFT code. rev-vdW-DF2 made the structures and vibrations, from starts that learned potentials proposed, and r²SCAN+rVV10, optB88-vdW and RPBE are single points on those structures. optB88-vdW is close kin to rev-vdW-DF2, so their agreement shows little. RPBE has no dispersion, so it binds large fragments too weakly, to the slab and to each other. A star marks what is adsorbed. Energies are electronic, with no zero-point energy unless they say so. PET-MAD ran with D3 dispersion. The slab is Mo48Si24, with its lowest 32 atoms held, in a cell of 1.35 nm² by 22.5 Å, with a dipole correction. Its k-mesh is 2×2 shifted for structures and 3×3 shifted for energies, which are extrapolated from a Gaussian smearing of 0.2 eV. Each energy had a search for lower electronic states. rev-vdW-DF2's also tested for a magnet, and the other methods have spin only where it found one. In a bond or a structure the slab's atoms are marked (s) and the layer's (l), and z is from the slab's highest atom under the layer alone. Atoms count as bonded within 1.22 times the sum of their covalent radii plus 0.1 Å, and hollows of different stacking aren't told apart. Wavenumbers are with the slab held still, so by the reduced mass the stretch of a bond to one of its atoms is too low, by up to about half where that atom is much the lighter. The layer is held still too, so the stretch of a heavy atom's bond to one of its light atoms can be several times too low. The layer's copies are spectators, and whatever the equation names is added to them. Every structure has that same count, which stay whole on the slab but are arranged anew, and its energy is taken against the layer alone, as its own search arranged it, which needn't be the lowest way. What is added can squeeze the spectators into the rest of a small cell, which can cost more than on a wide face at this coverage. Only a metal atom that is added, bare or in a complex, may bond to spectators, and not if one of its ligands is their like. Any other bond to one counts as another species, and so as another step. Whether such a layer would form, or last at a process's temperature, isn't tested here.", "the_layer_alone_in_rev-vdW-DF2": {"copies_by_their_bonds": {"N to 1 Mo and 1 Si": 3, "N to 1 Si": 2}}, "known_errors": ["Against 9 binding energies of H, O and small molecules on Ru, Rh and Ir, derived from measurements, the mean absolute error was 0.33 eV (29% of the mean size) in rev-vdW-DF2, 0.49 (43%) in r²SCAN+rVV10, 0.33 (29%) in optB88-vdW and 0.29 (25%) in RPBE. In rev-vdW-DF2, all of them were too strong. RPBE's error is mostly that of NH₃ and two alkanes, which it binds too weakly or not at all. In rev-vdW-DF2, 7 differences between them of over 0.2 eV (0.61 on average) were 25% off, and 100% had the right sign. So rev-vdW-DF2 missed our pass mark (0.2 eV and 25%, with differences under 50% off and 85% right in sign). Trends between faces are barely tested. No measured case had a halogen, a precursor or a large ligand, or was on Mo or a compound.", "In all 26 whole reactions that were checked against tabulated enthalpies (of metal halides, carbonyls and RuO₄), all four methods put the way from the gaseous precursor to the film too far uphill, by a mean 1.6 to 1.9 eV a molecule (47% to 57% of the mean size). Their spread doesn't show this error, and how it's shared among the steps is unknown.", "That check is of clean faces. Among spectators only two values were checked, water's binding among O on Ru and CO's barrier to burning among O on Rh (with 0.44 of a layer, against the measured 0.5), and the mean absolute error was 0.18 eV (20% of the mean size) in rev-vdW-DF2, 0.33 (37%) in r²SCAN+rVV10, 0.18 (21%) in optB88-vdW and 0.27 (30%) in RPBE. These are too few for a pass.", "A lower arrangement may exist. A fragment that is no step's reactant has seldom had such a start.", "Of 161 random states and tops on covered faces, a search twice as long from another seed found one lower by over 0.1 eV for 29 (18%), by 1.12 eV at most, and only a higher one for 25. It found one for 1 of the 2 that had none.", "In 14 random cases with no spin in the narrower cells, VASP's r²SCAN+rVV10 gave the saddles' heights over their two ends within 0.008 eV of this program's on average (1.0% of their mean size), and 0.04 eV at worst."], "search": "The learned potential PET-MAD relaxed 56 starts, and then 32 changes to the lowest. The starts brought the free molecule down onto the layer or into a hole in it, or took its poses from the clean face, so a lower form may lie behind a barrier. Some were set aside, as it broke up (1 start). Another learned potential relaxed the lowest again. DFT relaxed 4 of the proposed structures.", "reaction": "MoO2Br2(g) → MoO2Br2*", "its_energy_eV": {"covered": {"rev-vdW-DF2": -2.63, "r²SCAN+rVV10": -3.19, "optB88-vdW": -2.62, "RPBE": 0.59, "range": "3.78 eV, 167% of their mean size (0.57 eV without RPBE)", "signs": "differ, but only by RPBE's"}, "clean": {"rev-vdW-DF2": -3.38, "r²SCAN+rVV10": -3.62, "optB88-vdW": -3.34, "RPBE": -1.33}}, "rise_from_the_clean_face_eV": {"rev-vdW-DF2": 0.75, "r²SCAN+rVV10": 0.43, "optB88-vdW": 0.72, "RPBE": 1.92, "range": "1.49 eV, 156% of their mean size (0.32 eV without RPBE)", "signs": "agree"}, "entrance": "PET-MAD pressed the molecule through the layer onto the slab and lifted it off in several ways, and DFT relaxed only the highest point of the lowest one or two, with the height of its centre held and springs that keep its bonds from stretching far, which can raise it. A point whose layer then moved by over 0.8 Å is passed over, so the easiest way in may be lower. It lay 5.3 Å from the slab, and at -0.06 eV against the free molecule in rev-vdW-DF2. So no clear barrier over the gas was seen, but the potential may hide one further in. The layer moved by up to 0.6 Å in that relaxation, so a point further in may lie higher.", "in_rev-vdW-DF2": {"bonded": "Mo to 3 Mo and 3 Si; O to 1 Mo and 1 Si (×2)", "bonded_on_the_clean_face": "Mo to 3 Mo and 3 Si; Br to 1 Mo (×2); O to 1 Mo and 1 Si (×2)", "bonds_to_the_slab_Å": {"Mo1–Si(s)": [2.44, 3.04, 3.16], "Mo1–Mo(s)": [2.68, 2.92, 2.98], "O4–Si(s)": [1.7], "O4–Mo(s)": [2.16], "O5–Si(s)": [1.7], "O5–Mo(s)": [2.15]}, "own_bonds_Å": {"Mo1–Br2": 2.56, "Mo1–Br3": 2.58, "Mo1–O4": 2.05, "Mo1–O5": 2.06}, "bader_charge_e": -2.64, "bader_charges_e": {"Mo1": 1.11, "Br2": -0.53, "Br3": -0.52, "O4": -1.35, "O5": -1.35}, "work_function_eV": {"the_layer_alone": 3.42, "with_it": 4.08}, "wavenumbers_cm-1": "38 58 69 89 111 126 198 204 228 345 384 473 496 577 629", "to_the_nearest_spectators_Å": ["O4–H(l) 2.08", "O4–H(l) 2.46", "Br3–H(l) 2.67"], "structure_Å": "Mo1 0.00 0.00 0.91; Br2 1.93 -0.07 2.59; Br3 -1.14 1.72 2.46; O4 -1.95 -0.64 0.90; O5 0.18 -2.06 0.92; Mo(s) -0.71 0.94 -1.76; Mo(s) 1.33 -0.49 -1.72; Mo(s) -1.14 -1.76 -0.76; Si(s) 1.37 1.71 -0.18; Si(s) -2.81 0.32 -0.22; Si(s) 1.49 -2.64 0.01; H(l) -1.96 -2.37 2.04; H(l) -3.75 -1.14 2.49; H(l) 0.15 3.87 1.57"}, "doubts": ["Some of these results are doubtful; see the notes after them."], "notes_on_the_results": {"doubts": ["On PET-MAD 17 of 112 starts of MoO2Br2* on the clean face broke up, so it may split as it lands. Its state is only the lowest that stayed whole."]}, "run_times": ["a search for a fragment's layers with the learned potential PET-MAD (162 atoms): 3,865 s on 16 vCPUs (AMD EPYC).", "anneals by molecular dynamics, and relaxations with a learned potential, and not DFT (117 atoms): 123 s on one shared H100.", "relaxations with a learned potential, and not DFT, 2 runs (117 to 122 atoms): 2 to 3 s each on one shared H100.", "rev-vdW-DF2 relaxation of a slab in our DFT code, 9 runs (117 to 122 atoms): 153 to 409 s each on 16 vCPUs (AMD EPYC, Intel Xeon).", "rev-vdW-DF2 single point on a slab in our DFT code, with a search for lower electronic states, 6 runs (117 to 122 atoms): 31 to 1,135 s each on 16 vCPUs (AMD EPYC, Intel Xeon).", "a search for a fragment's poses with the learned potential PET-MAD (77 atoms): 1,383 s on 16 vCPUs (AMD EPYC).", "a search for a fragment's poses among spectators with the learned potential PET-MAD (122 atoms): 1,568 s on 16 vCPUs (AMD EPYC).", "r²SCAN+rVV10 single point on a slab in our DFT code, with a search for lower electronic states, 3 runs (117 to 122 atoms): 188 to 651 s each on 16 vCPUs (AMD EPYC, Intel Xeon).", "optB88-vdW single point on a slab in our DFT code, with a search for lower electronic states, 3 runs (117 to 122 atoms): 50 to 73 s each on 16 vCPUs (AMD EPYC).", "RPBE single point on a slab in our DFT code, with a search for lower electronic states, 3 runs (117 to 122 atoms): 49 to 106 s each on 16 vCPUs (AMD EPYC, Intel Xeon).", "rev-vdW-DF2 force constants of an adsorbate by finite differences in our DFT code (122 atoms): 1,104 s on 16 vCPUs (Intel Xeon).", "rev-vdW-DF2 relaxation with a molecule's height held in our DFT code, with the learned potential PET-MAD choosing the steps, 2 runs (122 atoms): 465 to 505 s each on 16 vCPUs (AMD EPYC).", "rev-vdW-DF2 single point on a slab in our DFT code, with a search for lower electronic states (122 atoms): 182 s on 32 vCPUs (AMD EPYC).", "r²SCAN+rVV10 single point on a slab in our DFT code, with a search for lower electronic states (122 atoms): 319 s on 32 vCPUs (AMD EPYC).", "optB88-vdW single point on a slab in our DFT code, with a search for lower electronic states (122 atoms): 195 s on 32 vCPUs (AMD EPYC).", "RPBE single point on a slab in our DFT code, with a search for lower electronic states (122 atoms): 140 s on 32 vCPUs (AMD EPYC)."]}